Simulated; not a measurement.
{"formula": "Cu4CdZnSn2S8", "space_group": "P-42m", "property": "Seebeck coefficient against doping and temperature", "of": {"carriers": "holes"}, "method": {"name": "Boltzmann equation at a constant relaxation time, on HSE06's bands with spin–orbit coupling, as our own script fitted them to its levels and r²SCAN's", "program": "The DFT code and BoltzTraP2 26.3.1", "known_error": "In our tests on 16 doped crystals with gaps under 1 eV in r²SCAN, it missed 66 measured coefficients by 20 μV/K in the median, and nine in ten by under 70. Our checks add no k-points between the lines that a note describes, so a value can occasionally be off by several times what they show, above all where many bands cross near an edge, as in a supercell."}, "notes": ["Each mass is that of one parabolic band with as many holes and the same conductivity or Seebeck coefficient.", "The values without an axis are for grains of all orientations side by side.", "While one sign of carrier conducts, the coefficient depends on how the relaxation time changes with energy, and not on its length. The second set of values has scattering in proportion to the density of states, which in doped crystals missed measurements by more, nearly always falling short, and sometimes had the wrong sign.", "Doping only moves the Fermi level in the static crystal's bands, which is crude at 10²¹ per cm³. Phonon drag and polarons are left out, and whether the crystal can be so doped or so heated isn't calculated.", "The remaining notes are on the crystal's structure and ground state.", "r²SCAN puts Cu's and Ag's filled d levels too high, so such a compound's gap is typically 0.6 to 1.1 eV too narrow, and can close."], "caution": "Some of these results are doubtful; see the notes after them.", "structure": {"cell": {"a": 5.488, "c": 10.894}, "sites": [["Cu", "4m", 0, 0.5, 0.256], ["Cd", "1a", 0, 0, 0], ["Zn", "1b", 0.5, 0.5, 0.5], ["Sn", "1c", 0, 0, 0.5], ["Sn", "1d", 0.5, 0.5, 0], ["S", "4n", 0.2569, 0.2569, 0.142], ["S", "4n", 0.2558, 0.2558, 0.6303]], "relaxed_in": "r²SCAN", "starting_structure": "a calculated one from the Materials Project"}, "values": {"net_doping_per_cm3": [1e+18, 1e+19, 1e+20, 1e+21], "seebeck_coefficient_microvolt_per_K": {"300 K": [594, 397, 208, 59], "600 K": [680, 482, 286, 110], "900 K": [718, 533, 336, 153]}, "seebeck_coefficient_with_scattering_by_density_of_states_microvolt_per_K": {"300 K": [512, 319, 157, 32], "600 K": [622, 425, 234, 68], "900 K": [299, 471, 280, 100]}, "seebeck_coefficient_by_axis_microvolt_per_K": {"a": {"300 K": [594, 397, 208, 63], "600 K": [684, 486, 290, 117], "900 K": [725, 539, 342, 160]}, "c": {"300 K": [595, 398, 206, 50], "600 K": [672, 473, 277, 94], "900 K": [700, 518, 320, 134]}}, "conductivity_over_relaxation_time_1e18_per_ohm_m_s": {"300 K": [0.034, 0.34, 3.4, 32], "600 K": [0.033, 0.33, 3.3, 30], "900 K": [0.03, 0.3, 3.0, 27]}, "conductivity_over_relaxation_time_by_axis_1e18_per_ohm_m_s": {"a": {"300 K": [0.035, 0.35, 3.5, 33], "600 K": [0.034, 0.34, 3.4, 32], "900 K": [0.032, 0.32, 3.2, 30]}, "c": {"300 K": [0.033, 0.33, 3.4, 29], "600 K": [0.031, 0.31, 3.1, 26], "900 K": [0.027, 0.27, 2.6, 23]}}, "undoped_seebeck_coefficient_microvolt_per_K": {"600 K": -566, "900 K": -362}, "undoped_seebeck_coefficient_with_scattering_by_density_of_states_microvolt_per_K": {"600 K": -930, "900 K": -610}, "undoped_seebeck_coefficient_by_axis_microvolt_per_K": {"a": {"600 K": -544, "900 K": -341}, "c": {"600 K": -607, "900 K": -404}}, "undoped_conductivity_over_relaxation_time_1e18_per_ohm_m_s": {"600 K": 9.6e-05, "900 K": 0.0068}, "undoped_conductivity_over_relaxation_time_by_axis_1e18_per_ohm_m_s": {"a": {"600 K": 9.4e-05, "900 K": 0.0067}, "c": {"600 K": 0.0001, "900 K": 0.0069}}, "undoped_carriers_of_each_sign_per_cm3": {"600 K": 550000000000000.0, "900 K": 4.4e+16}, "fermi_level_below_the_valence_band_top_eV": {"300 K": [-0.1, -0.04, 0.03, 0.17], "600 K": [-0.27, -0.15, -0.02, 0.16], "900 K": [-0.46, -0.28, -0.1, 0.13]}, "conductivity_mass_in_electron_masses": {"300 K": [0.83, 0.83, 0.82, 0.89], "600 K": [0.86, 0.86, 0.86, 0.95], "900 K": [0.93, 0.94, 0.94, 1.0]}, "seebeck_mass_in_electron_masses": {"300 K": [2.2, 2.2, 2.2, 2.0], "600 K": [2.1, 2.1, 2.1, 2.0], "900 K": [2.1, 2.1, 2.1, 2.1]}, "highest_power_factor_over_relaxation_time_1e10_W_per_m_K2_s": {"300 K": 17, "600 K": 39, "900 K": 64}, "doping_at_that_power_factor_per_cm3": {"300 K": 2e+20, "600 K": 5e+20, "900 K": 1e+21}, "seebeck_coefficient_at_that_power_factor_microvolt_per_K": {"300 K": 144, "600 K": 155, "900 K": 153}, "gap_of_these_bands_eV": 1.13}, "ground_state": {"method": "r²SCAN", "program": "dft", "energy_above_hull_meV_per_atom": 10, "magnetic_order": "none"}, "notes_on_the_results": {"notes": ["The bands are r²SCAN's, corrected by a fit to HSE06's own levels at 48 k-points. Near the edges the fit misses a point that is left out of it by about 8 meV, on average.", "The bands have a gap of 1.13 eV, against a gap of 0.29 eV in r²SCAN with spin–orbit coupling.", "Within 0.3 eV of their top, the valence bands have maxima at Γ (one valley) and at Γ (one valley, shared by 2 bands, 0.02 eV lower).", "The sums count the calculated bands' states within 1.2 eV of the band edges, with BoltzTraP2's limit on the Fermi function's argument (fd._FD_XMAX) set to 60. For the second set, our script finds the mean squared velocity at each energy in bins of 0.005 meV, on up to eight randomly shifted k-meshes.", "BoltzTraP2 interpolated the bands from 663 k-points that symmetry leaves distinct, and misses further points near the edges by about 1 meV. The crystal's lattice planes lie up to 10.9 Å apart, so each k-point near a band edge was put on a line of 16 across the zone, at right angles to those planes. As a check, the sums were repeated with lines of half as many, and with a Fourier series that is smoother from one line to the next, each time with other random shifts. That changes the given tables of Seebeck coefficients and conductivities by 5% or less, with a coefficient's size taken as at least 86 μV/K and at most 500.", "The undoped crystal's own electrons and holes change the coefficient by 10 μV/K or more up to 10¹⁸ per cm³ at 900 K, and the second set's often at heavier doping and lower temperature too. Those values hang on the gap, and on giving electrons and holes the same relaxation time.", "The undoped values hang on the gap, and the coefficient above all on the assumption that electrons and holes have the same relaxation time. At 600 and 900 K they hold only for a perfect crystal, since a real one's defects can outnumber so few carriers. At 300 K so few carriers cross the gap that they aren't given.", "The highest power factor is sought among the dopings of 10¹⁷ to 10²¹ per cm³ that give the coefficient the carriers' own sign, and leave the Fermi level within 0.5 eV of the gap. At 900 K it is still rising at one of those limits."]}, "run_times": {"this_property": ["r²SCAN+SOC single point with band energies, 13 runs (16 atoms, 64 k-points): from 28 s (bands at 6 k-points) to 5.1 min (bands at 79 k-points) on 16 vCPUs, summing to 27 min.", "Gaussian-process model of a hybrid's correction to the bands, 4 runs: 3 to 4 s each on 4 vCPUs (AMD EPYC), summing to 13 s.", "HSE06+SOC single point with band energies, 6 runs (16 atoms, 18 k-points, light settings): from 3.0 min (bands at 6 k-points) to 5.6 min (bands at 9 k-points) on 32 vCPUs (AMD EPYC), summing to 27 min.", "BoltzTraP2, band interpolation and Boltzmann transport, 3 runs (16 atoms, 20 bands): from 22 s to 44 s (both of those: 663 irreducible k-points) on 4 vCPUs (AMD EPYC), summing to 92 s.", "BoltzTraP2, band interpolation and search for valleys (16 atoms, 20 bands, 196 irreducible k-points): 10 s on 4 vCPUs (AMD EPYC).", "Together these used 21 vCPU-hours."]}}